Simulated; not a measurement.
{"material": "amorphous Fe₆₈B₂₃Cr₉", "nominal_atomic_percent": {"B": 23.0, "Cr": 9.0, "Fe": 68.0}, "how_its_cells_were_made": "The learned potential PET-OMat-S 1.0 cooled 4 melts of about 100 atoms (starting temperature 2400 to 2800 K) at 65 to 76 K/ps, with its pressure corrected to DFT's, to 45% of their starting temperature, and then to 300 K in a few ps. VASP, in r²SCAN at one k-point, with collinear spin from a ferromagnetic start, then relaxed each glass's atoms and volume at 0 K. So fast a quench leaves more disorder than a real glass has, and the composition may really crystallise or unmix.", "cell": "Number 1 of 4. One cell's values scatter about the glass's.", "atoms_in_the_cell": {"B": 22, "Cr": 9, "Fe": 66}, "structure": {"method": "A learned potential's quench, relaxed in r²SCAN by VASP.", "cubic_cell_side_angstrom": 10.063, "positions_angstrom": {"B": [[5.08, 3.21, 8.16], [2.08, 4.89, 1.93], [0.26, 5.28, 7.36], [9.66, 6.76, 1.13], [6.11, 4.4, 5.02], [5.77, 8.75, 4.31], [0.66, 1.8, 4.74], [4.56, 3.47, 9.97], [1.72, 8.81, 9.1], [8.87, 4.02, 9.63], [3.28, 3.3, 4.21], [7.75, 0.62, 6.52], [0.23, 4.73, 4.24], [4.14, 6.64, 0.24], [4.94, 9.59, 9.6], [3.8, 1.81, 5.11], [9.28, 4.49, 2.82], [6.57, 5.85, 2.51], [5.1, 7.99, 5.7], [7.94, 7.77, 8.53], [0.98, 8.11, 6.0], [7.25, 1.49, 0.12]], "Cr": [[2.44, 9.29, 2.73], [5.08, 9.41, 7.43], [5.85, 2.55, 1.54], [6.16, 7.02, 7.29], [7.58, 9.06, 3.18], [4.31, 3.62, 6.07], [7.21, 8.7, 6.02], [7.28, 5.73, 9.08], [9.45, 9.21, 7.17]], "Fe": [[9.32, 7.92, 4.77], [2.73, 4.93, 9.97], [0.7, 6.04, 2.78], [1.21, 3.36, 3.03], [0.67, 6.14, 5.61], [2.53, 1.45, 3.52], [3.46, 7.57, 8.57], [6.59, 6.64, 4.55], [9.18, 2.86, 4.07], [4.85, 5.07, 3.49], [7.4, 1.42, 2.95], [5.78, 7.68, 9.54], [6.76, 1.98, 7.63], [1.26, 2.17, 0.76], [3.11, 0.31, 9.08], [0.15, 0.96, 2.77], [0.76, 3.55, 8.5], [8.82, 0.48, 4.77], [8.64, 4.02, 7.57], [6.79, 3.49, 9.53], [2.03, 1.67, 6.45], [9.59, 6.01, 9.22], [8.76, 2.82, 1.42], [6.45, 4.54, 7.05], [3.7, 9.77, 5.09], [8.07, 5.19, 1.16], [7.83, 7.8, 0.76], [3.3, 6.41, 2.09], [4.12, 7.56, 3.91], [3.02, 2.79, 8.67], [7.34, 9.78, 8.79], [6.06, 0.68, 5.15], [4.69, 5.23, 8.62], [8.4, 5.01, 5.16], [4.93, 0.01, 2.94], [1.64, 7.18, 0.56], [8.9, 2.01, 9.09], [3.83, 8.65, 0.91], [9.49, 1.85, 6.67], [10.0, 8.5, 2.29], [3.54, 3.52, 2.02], [0.89, 3.7, 5.91], [9.73, 8.49, 9.61], [5.29, 1.49, 9.39], [2.15, 9.44, 7.12], [8.85, 0.28, 0.86], [7.18, 4.07, 3.2], [7.32, 2.68, 5.45], [1.68, 7.67, 4.06], [1.39, 9.85, 0.78], [6.3, 9.92, 1.0], [0.4, 4.62, 0.84], [1.11, 7.19, 7.87], [3.7, 1.2, 1.18], [5.3, 2.63, 3.9], [2.58, 5.26, 4.38], [1.09, 9.89, 4.94], [8.45, 6.57, 3.01], [4.3, 1.45, 7.07], [2.49, 5.19, 7.26], [8.58, 6.58, 6.91], [0.84, 0.88, 8.68], [4.66, 5.9, 5.89], [5.42, 5.17, 0.96], [2.98, 7.46, 6.12], [5.7, 7.58, 2.12]]}}, "density": {"method": "The volume that VASP's r²SCAN gave after the learned potential's quench.", "known_error": "Against 31 measured amorphous metals it was 3% high on average, and its root-mean-square error in a change was 9%.", "g_per_cm3": 7.16}}